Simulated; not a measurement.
{"step": "Pt(CH3)3(Cp)* → Pt(CH2)(CH3)2(Cp)* + H*", "covered_by": "Cl*, 9 in the cell, or 5.7 a nm²", "abbreviations": {"Cp": "cyclopentadienyl, C5H5"}, "face": "PtSi(011)", "about": "Part of a network of reactions for the thermal atomic layer deposition of PtSi on itself. The slab was cut from the crystal at rev-vdW-DF2's lattice (a = 5.657, b = 3.626, c = 5.967 Å), and is 8.2 Å thick, with its lowest 50% of atoms held and Si outermost. In rev-vdW-DF2 it had the lowest surface energy of 37 endings of 9 low-index faces that aren't polar, each in its smallest cell, at chemical potentials midway between those of the film's equilibria with its two neighbouring solids. In rev-vdW-DF2's tests of this slab with Cl, CO and an adatom, a finer k-mesh than the energies' moved an energy of adsorption by up to 0.02 eV (1.4%), and more held layers by 0.11 eV (9.7%), where the percentages are of those energies' mean size.", "method": "Plane-wave PAW DFT in our DFT code. rev-vdW-DF2 made the structures and vibrations, from starts that learned potentials proposed, and r²SCAN+rVV10, optB88-vdW and RPBE are single points on those structures. optB88-vdW is close kin to rev-vdW-DF2, so their agreement shows little. RPBE has no dispersion, so it binds large fragments too weakly, to the slab and to each other. A star marks what is adsorbed. Energies are electronic, with no zero-point energy unless they say so. PET-MAD ran with D3 dispersion. The slab is Pt48Si48, with its lowest 48 atoms held, in a cell of 1.58 nm² by 30 Å, with a dipole correction. Its k-mesh is 2×2 shifted for structures and 2×2 shifted for energies, which are extrapolated from a Gaussian smearing of 0.2 eV. Each energy had a search for lower electronic states. rev-vdW-DF2's also tested for a magnet, and the other methods have spin only where it found one. In a bond or a structure the slab's atoms are marked (s) and the layer's (l), and z is from the slab's highest atom under the layer alone. Atoms count as bonded within 1.22 times the sum of their covalent radii plus 0.1 Å, and hollows of different stacking aren't told apart. Wavenumbers are with the slab held still, so by the reduced mass the stretch of a bond to one of its atoms is too low, by up to about half where that atom is much the lighter. The layer is held still too, so the stretch of a heavy atom's bond to one of its light atoms can be several times too low. The layer's copies are spectators, and whatever the equation names is added to them. Every structure has that same count, which stay whole on the slab but are arranged anew, and its energy is taken against the layer alone, as its own search arranged it, which needn't be the lowest way. What is added can squeeze the spectators into the rest of a small cell, which can cost more than on a wide face at this coverage. Only a metal atom that is added, bare or in a complex, may bond to spectators, and not if one of its ligands is their like. Any other bond to one counts as another species, and so as another step. Whether such a layer would form, or last at a process's temperature, isn't tested here. Each reactant and product is at its lowest found, in a cell of its own with the whole layer. But Pt(CH3)3(Cp)* was sought by landing the free molecule, so a lower form may lie behind a barrier. A path may pass through such a form, and the values still count from the given one.", "the_layer_alone_in_rev-vdW-DF2": {"copies_by_their_bonds": {"Cl to 1 Si": 8, "Cl to 1 Pt and 1 Si": 1}}, "search": "The learned potential PET-MAD began 18 scans and 40 guesses with the bonds half made, tried tops in 64 further arrangements of the spectators, and refined the lowest. DFT tried 2 of its lowest paths, and a lower one may exist. Moves between sites, of the spectators too, are taken to be faster than the step.", "known_errors": ["Against 15 barriers of small molecules on Ru, Rh, Ir and NiAl, derived from measurements (three are those of functionals that match molecular beams, one of them RPBE), the mean absolute error was 0.41 eV (46% of the mean size) in rev-vdW-DF2, 0.50 (55%) in r²SCAN+rVV10, 0.35 (39%) in optB88-vdW and 0.16 (18%) in RPBE. On average rev-vdW-DF2 put the 7 from the gas 0.56 eV (77%) too low, the 5 splittings on the surface 0.29 eV (31%) too low and the 3 recombinations 0.28 eV (22%) too high. In rev-vdW-DF2, 29 differences between them of over 0.2 eV (0.87 on average) were 58% off, and 86% had the right sign. So rev-vdW-DF2 missed our pass mark (0.2 eV and 25%, with differences under 50% off and 85% right in sign). RPBE met it. Trends between faces are barely tested. No measured case had a halogen, a precursor or a large ligand, or was on Mo or a silicide.", "In all 26 whole reactions that were checked against tabulated enthalpies (of metal halides, carbonyls and RuO₄), all four methods put the way from the gaseous precursor to the film too far uphill, by a mean 1.6 to 1.9 eV a molecule (47% to 57% of the mean size). Their spread doesn't show this error, and how it's shared among the steps is unknown.", "That check is of clean faces. Among spectators only two values were checked, water's binding among O on Ru and CO's barrier to burning among O on Rh (with 0.44 of a layer, against the measured 0.5), and the mean absolute error was 0.18 eV (20% of the mean size) in rev-vdW-DF2, 0.33 (37%) in r²SCAN+rVV10, 0.18 (21%) in optB88-vdW and 0.27 (30%) in RPBE. These are too few for a pass.", "A lower arrangement may exist. A fragment that is no step's reactant has seldom had such a start.", "Of 161 random states and tops on covered faces, a search twice as long from another seed found one lower by over 0.1 eV for 29 (18%), by 1.12 eV at most, and only a higher one for 25. It found one for 1 of the 2 that had none.", "In 14 random cases with no spin in the narrower cells, VASP's r²SCAN+rVV10 gave the saddles' heights over their two ends within 0.008 eV of this program's on average (1.0% of their mean size), and 0.04 eV at worst."], "outcome": "The top is a saddle that was converged on DFT's forces, with a negative curvature along its mode. DFT relaxations from its two sides gave the structures before and after it. Those could stop at 0.05 eV/Å, so either may be a shelf and no true minimum.", "top_above_the_reactants_eV": {"covered": {"rev-vdW-DF2": 2.75, "r²SCAN+rVV10": 2.89, "optB88-vdW": 2.66, "RPBE": 3.91, "range": "1.25 eV, 41% of their mean size (0.23 eV without RPBE)"}, "clean": {"r²SCAN+rVV10": 1.15, "optB88-vdW": 1.19, "RPBE": 1.34}}, "top_above_the_free_molecule_eV": {"covered": {"rev-vdW-DF2": 2.32, "r²SCAN+rVV10": 2.41, "optB88-vdW": 2.06, "RPBE": 4.17, "range": "2.11 eV, 77% of their mean size (0.35 eV without RPBE)", "signs": "agree"}, "clean": {"r²SCAN+rVV10": 0.09, "optB88-vdW": 0.28, "RPBE": 1.46}}, "rise_of_the_top_from_the_clean_face_eV": {"r²SCAN+rVV10": 2.32, "optB88-vdW": 1.77, "RPBE": 2.71, "signs": "agree"}, "rates": {"about": "By transition-state theory, at kT/h over the highest in free energy of the top and the two sides, with no tunnelling, diffusion or count of equivalent paths. Where two fragments meet, a constant is per site, and is to be multiplied by both coverages. The adsorbate's atoms vibrate harmonically on a rigid slab, with imaginary modes and those under 50 cm⁻¹ raised to that, which understates the entropy of what is loosely bound. They leave out the layer's own vibrations and the entropy of its arrangements. The products apart have no energy here, so no rise to them is counted.", "°C": [200, 300, 400], "forward": {"rev-vdW-DF2_zero_point_change_to_the_top_eV": -0.14, "rev-vdW-DF2_prefactor_over_the_top_at_300_°C_per_s": "1.2e+11", "log10_rate_constant_per_s": {"rev-vdW-DF2": [-16.7, -11.8, -8.4], "r²SCAN+rVV10": [-18.2, -13.1, -9.5], "optB88-vdW": [-15.7, -11.0, -7.7], "RPBE": [-29.0, -22.0, -17.1], "range": [13.3, 11.0, 9.4], "range_without_RPBE": [2.5, 2.1, 1.8]}}, "from_the_gas": {"about": "Of an ideal gas that is trapped at every collision, and then either leaves or takes this step, on 15 sites a nm². It assumes a free way to where the path begins, which may be a ready hole in the layer, so the real chance may be orders of magnitude lower.", "collisions_per_site_and_s_at_10_Pa": [4600.0, 4200.0, 3900.0], "log10_chance_per_collision_if_the_way_in_is_free": {"rev-vdW-DF2": [-30.5, -26.2, -23.2], "r²SCAN+rVV10": [-31.4, -27.0, -23.9], "optB88-vdW": [-27.7, -23.9, -21.2], "RPBE": [-50.2, -42.5, -37.0], "range": [22.5, 18.6, 15.8], "range_without_RPBE": [3.7, 3.1, 2.7]}}}, "in_rev-vdW-DF2": {"apart": {"Pt(CH3)3(Cp)*": "it lies clear of the slab"}, "along_the_path": {"before": {"eV_against_the_top_on_the_structures_mesh": -2.05, "parting_C6–H7_Å": 1.1, "bonded": "C to 1 Si"}, "top": {"eV_against_the_top_on_the_structures_mesh": 0.0, "parting_C6–H7_Å": 2.24, "bonded": "H to 1 Pt; C to 1 Si"}, "after": {"eV_against_the_top_on_the_structures_mesh": -0.14, "parting_C6–H7_Å": 3.66, "bonded": "H to 1 Pt; C to 1 Si"}}, "at_the_top": {"bonds_to_the_slab_Å": {"H7–Pt(s)": [1.66], "C14–Si(s)": [1.95]}, "own_bonds_Å": {"Pt1–C2": 2.07, "Pt1–C6": 1.9, "Pt1–C10": 2.1, "Pt1–C16": 2.3, "C14–C16": 1.5, "Pt1–C18": 2.33, "C16–C18": 1.4, "C18–C20": 1.46, "C14–C22": 1.49, "C20–C22": 1.36}, "bader_charge_e": -0.34, "bader_charges_e": {"Pt1": 0.44, "C2": -0.11, "C6": -0.17, "C10": -0.12, "C14": -0.59, "C16": -0.08, "C18": -0.08, "C20": -0.04, "C22": -0.04}, "work_function_eV": {"the_layer_alone": 5.52, "with_it": 4.97}, "wavenumbers_cm-1": "31i 36 51 58 73 101 108 129 142 146 173 179 194 239 274 280 351 466 493 531 548 563 627 674 694 733 751 792 795 805 817 825 834 848 876 900 914 941 977 1001 1032 1071 1094 1169 1186 1215 1258 1350 1355 1391 1395 1408 1420 1428 1501 1630 2931 2938 2942 2961 3024 3033 3039 3068 3078 3119 3124 3136 3160", "to_the_nearest_spectators_Å": ["H9–Cl(l) 2.57", "H23–Cl(l) 2.70", "H3–Cl(l) 2.83"], "structure_Å": "Pt1 0.00 0.00 3.80; C2 1.26 1.21 4.91; H3 1.72 1.94 4.24; H4 2.04 0.61 5.41; H5 0.66 1.73 5.67; C6 1.57 -0.54 2.87; H7 1.55 0.07 0.71; H8 2.57 -0.23 3.18; H9 1.53 -1.55 2.44; C10 -0.68 -0.62 5.68; H11 0.15 -0.67 6.39; H12 -1.40 0.15 6.02; H13 -1.18 -1.59 5.60; C14 -1.48 0.85 1.46; H15 -0.64 1.56 1.39; C16 -1.09 -0.55 1.86; H17 -0.49 -1.20 1.23; C18 -1.92 -0.97 2.90; H19 -2.04 -2.00 3.24; C20 -2.74 0.17 3.31; H21 -3.44 0.16 4.15; C22 -2.47 1.24 2.50; H23 -2.89 2.23 2.59; Pt(s) 2.03 0.18 -0.87; Si(s) -2.07 0.94 -0.39; Cl(l) 3.63 -2.61 1.42; Cl(l) -5.27 3.11 1.65; Cl(l) 2.53 2.85 1.68"}}, "notes": ["Pt(CH3)3(Cp)* is bound differently on the clean face (C to 1 Si), so the two faces' values are of unlike states.", "The two faces' tops are bound in unlike ways, so their difference includes a change of path.", "In RPBE the reactant lies above the free molecule at this structure, so barriers and rates from that state mean little there."], "doubts": ["Some of these results are doubtful; see the notes after them."], "notes_on_the_results": {"doubts": ["Pt(CH3)3(Cp)*, with the layer, moves an atom of the slab by about 0.78 Å, so it doesn't simply lie on the face as that was cut.", "The top, with the layer, moves an atom of the slab by about 0.91 Å, so it doesn't simply lie on the face as that was cut."]}, "run_times": ["a search for a fragment's layers with the learned potential PET-MAD (120 atoms): 2,849 s on 16 vCPUs (AMD EPYC).", "anneals by molecular dynamics, and relaxations with a learned potential, and not DFT (105 atoms): 107 s on one shared H100.", "relaxations with a learned potential, and not DFT (105 atoms): 1 s on one shared H100.", "rev-vdW-DF2 relaxation of a slab in our DFT code, 3 runs (105 atoms): 108 to 161 s each on 16 vCPUs (AMD EPYC, Intel Xeon).", "rev-vdW-DF2 single point on a slab in our DFT code, with a search for lower electronic states, 4 runs (105 to 128 atoms): 38 to 1,202 s each on 16 vCPUs (AMD EPYC, Intel Xeon).", "a search for a fragment's poses with the learned potential PET-MAD (119 atoms): 1,479 s on 16 vCPUs (Intel Xeon).", "a search for a step's saddles with the learned potential PET-MAD, 2 runs (119 to 128 atoms): 1,613 to 2,793 s each on 16 vCPUs (AMD EPYC).", "a search for a fragment's poses among spectators with the learned potential PET-MAD (128 atoms): 4,117 s on 16 vCPUs (Intel Xeon).", "rev-vdW-DF2 search for a saddle and its ends in our DFT code, with the learned potential PET-MAD choosing the steps (128 atoms): 5,336 s on 16 vCPUs (Intel Xeon).", "r²SCAN+rVV10 single point on a slab in our DFT code, with a search for lower electronic states, 2 runs (105 to 128 atoms): 314 to 505 s each on 16 vCPUs (Intel Xeon).", "optB88-vdW single point on a slab in our DFT code, with a search for lower electronic states, 2 runs (105 to 128 atoms): 51 to 132 s each on 16 vCPUs (AMD EPYC, Intel Xeon).", "RPBE single point on a slab in our DFT code, with a search for lower electronic states, 2 runs (105 to 128 atoms): 65 to 169 s each on 16 vCPUs (Intel Xeon).", "rev-vdW-DF2 force constants of an adsorbate by finite differences in our DFT code, 4 runs (128 atoms): 2,103 to 6,776 s each on 16 vCPUs (Intel Xeon)."]}